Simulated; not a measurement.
{"formula": "BaO", "space_group": "Fm-3m", "property": "the elastic constants, and the bulk, shear and Young's moduli", "method": {"name": "small strains, starting from the crystal as relaxed in rVV10", "program": "VASP 6.6.1", "run_in": "rVV10", "as_run": ["VASP strained the relaxed crystal, in rVV10."], "in_general": "The cell is strained slightly along each independent direction, its atoms are relaxed, and the elastic constants are read from the stresses, in the ground state's own method and magnetic order. The moduli are Hill's means for a dense polycrystal at 0 K. They say how a perfect crystal gives at first, and nothing of when it yields or breaks. Our DFT code, VASP or ABINIT gives the forces and stresses, and our own scripts fit the constants to them. Outside our DFT code they also relax the atoms, and they correct VASP's stress for its cutoff."}, "notes": ["VASP strained the relaxed crystal, in rVV10."], "values": {"bulk_modulus_in_GPa": 74, "shear_modulus_in_GPa": 38, "Young's_modulus_in_GPa": 97}, "structure": {"cell": {"a": 5.577}, "sites": [["Ba", "4a", 0, 0, 0], ["O", "4b", 0.5, 0.5, 0.5]], "relaxed_in": "rVV10", "starting_structure": "a measured one from the Crystallography Open Database"}, "notes_on_the_results": {"notes": ["Elastic constants in GPa (atoms relaxed under strains of about 1%): C₁₁ = 132, C₁₂ = 45.3, C₄₄ = 34.7.", "A polycrystal, by Hill's mean: bulk modulus 74.0 GPa, shear modulus 37.8 GPa, Young's modulus 97.0 GPa, Poisson's ratio 0.28."]}, "run_times": {"this_calculation": ["The learned potential PET-OMat, finite-difference Hessian to precondition DFT's relaxation, 2 runs (2 atoms): 1 s each on 4 vCPUs (AMD EPYC).", "VASP, rVV10 relaxation in a fixed cell for the elastic constants, 2 runs (2 atoms, 432 k-points, 1 step): 25 to 34 s each on 16 vCPUs.", "Together these used 16 vCPU-minutes."]}}